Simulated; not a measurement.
{"formula": "Na6NpO6", "space_group": "R-3", "property": "magnetic ordering temperature, exchange couplings and magnons", "method": {"name": "r²SCAN+U (U = 1 eV on Np) fit to collinear orders' energies, with a classical Monte Carlo", "program": "The DFT code and UppASD 6.0.2", "known_error": "Our tests had too few crystals with such spins to give its error."}, "notes": ["These values belong to the calculated collinear order, which may well not be the real one, and another order would have others.", "The couplings are from the energies of collinear orders, with the relaxed crystal held. 6 runs were made, in cells of up to 26 atoms. The k-meshes have 32 points.", "The Curie–Weiss temperature is much rougher than an ordering temperature, and can have the wrong sign where couplings compete.", "With the same couplings, quantum spins S would have mean-field and Curie–Weiss temperatures (S + 1)/S times as large as these classical ones.", "With a U the couplings and magnons may still be too strong. Classical spins order too low, which can hide that in the temperature.", "The remaining notes are on the crystal's structure and ground state.", "The ground state's moments on neptunium are the spins alone, without the orbital moments that spin–orbit coupling brings. The real moments on neptunium, and their order, may be quite different, or they may vanish.", "With spin–orbit coupling a gap in r²SCAN+U is usually too narrow, so it needn't be nearer the real one than the gap without.", "r²SCAN+U can choose the wrong magnetic order, or give one to a crystal that really has none."], "caution": "Some of these results are doubtful; see the notes after them.", "structure": {"cell": {"a": 9.039, "c": 7.634}, "sites": [["Na", "18f", 0.0428, 0.2604, 0.6694], ["Np", "3a", 0, 0, 0], ["O", "18f", 0.0481, 0.2078, 0.1592]], "relaxed_in": "r²SCAN+U (U = 1 eV on Np)", "starting_structure": "a guess, made by putting other elements into another crystal's structure, and relaxing or resizing it with learned potentials"}, "values": {"curie_temperature_K": null}, "ground_state": {"method": "r²SCAN+U", "program": "dft", "energy_above_hull_meV_per_atom": 0, "magnetic_order": "ferromagnetic", "kind_of_order_is_decided_in_this_method": false}, "notes_on_the_results": {"notes": ["Because of the f moments of Np, none of the figures below is given as a value.", "They are fitted to E = −Σ J e·e over pairs of unit vectors, so a positive J favours parallel spins. There are 3 couplings, out to 7.6 Å, which take in those of longer bonds. They have as many terms as there are energies, so nothing tests the fit. The spins are Np 1.0 μB, by the orders' net moments. Spin–orbit coupling is left out, and the functional describes the f moments of Np badly, so what follows may be far from the truth. One of the orders lies 0.24 meV per spin below the calculated order.", "The chief couplings in meV, each with the first atom's number of such neighbours: Np–Np +0.02 (6 at 5.81 Å), −0.07 (6 at 7.29 Å), 0.00 (2 at 7.63 Å).", "All of one atom's couplings add up to: Np −0.31 meV.", "Cooled in UppASD, the model ends in a spiral with a period of about 10 Å, 0.36 meV per spin below this order. In that state the Np–Np pairs at 5.81 Å that are parallel in this order have a mean cosine of 0.00, and the Np–Np pairs at 7.29 Å that are parallel in this order have a mean cosine of −1.00.", "In a classical Monte Carlo (UppASD) the cooled state orders at 1.1 K, against 1.6 K in mean field. That state isn't the collinear order that was calculated. The Curie–Weiss temperature is −1.2 K for these classical spins.", "The remaining notes are on the crystal's structure and ground state.", "The magnetic order is undecided, since the lowest states are too close to rank with confidence.", "The gap depends on the order: in r²SCAN+U and on the same k-points, another state, with opposed spins and no net moment, has a gap that is 0.12 eV wider."]}, "run_times": {"this_property": ["r²SCAN+U single point, 4 runs (26 atoms, 32 k-points, spin-polarised): 22 to 41 s each on 16 vCPUs (Intel Xeon), summing to 2.0 min.", "r²SCAN+U single point, 2 runs (26 atoms, 32 k-points, spin-polarised): 13 to 18 s each on 4 vCPUs (AMD EPYC).", "UppASD, classical Heisenberg Monte Carlo temperature scan with the model's ground state (1 spin and 7 couplings per cell, supercells of some thousands of spins): 27 s on 16 vCPUs (Intel Xeon).", "Together these used 42 vCPU-minutes."]}}